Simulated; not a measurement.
{"compound": "Dy(C11H24N3)(C5H5)2", "formula": "C21H34DyN3", "g_per_mol": 491.0, "ligands_with_charges_guessed_from_their_bond_lengths": {"C11H24N3": "CC(C)[N-]C(=NC(C)(C)C)NC(C)C, bound by 2 N", "C5H5": "c1cc[cH-]c1, bound by 5 C"}, "crystal": "The start is a measured structure (at 293 K, 2004, doi:10.1021/om049866u; COD 4063070). As it's used here, it's in Pbca and is made of molecules, with 8 C21H34DyN3 in a primitive cell.", "method": "Plane-wave PAW DFT in VASP 6.6.1, at 520 eV, without spin–orbit coupling. rev-vdW-DF2 relaxed the crystal, with its cell and in its starting symmetry unless a mode at Γ proved clearly unstable, and the free molecule. r²SCAN-D4, r²SCAN+rVV10 and, in all but the dearest crystals, PBE0-D4 are single points on those structures. The compound is taken to stay this crystal and to evaporate whole: melting, other crystal forms, the loss of a ligand and decomposition weren't calculated, so a value doesn't show that it can be sublimed. Each molecule is in a cube that keeps it over 9 Å from its images, with a dipole correction. The crystal's k-mesh is 2×1×1 for its energies, in a primitive cell of 10.9×14.9×26.0 Å, and repeats over at least 10.5 Å for its relaxation. PBE0's exact exchange is cut off at 7 Å in both phases. No larger or smaller molecule was tried in the vapour. Its vibrations weren't calculated, so it has no vapour pressure, and the crystal's stability is untested.", "known_errors": ["In a check against measurements, rev-vdW-DF2 met our marks for enthalpies and temperatures, but missed our mark for changes between like compounds. They're mostly halides, carbonyls, cyclopentadienyls and β-diketonates, with no amide or alkoxide. Some vibrations, single points and gases' shapes were redone after its first scores.", "On 69 measured crystals the enthalpy's mean error was 13% in rev-vdW-DF2, 13% in r²SCAN-D4, 19% in r²SCAN+rVV10 and 11% in PBE0-D4, with biases of +8%, +3%, +17% and +3%. Part of that is the measurements', as two of one compound differ by 13% on average, in the 39 that have several. In rev-vdW-DF2 the change between 92 like pairs was off by 14 kJ/mol (81% of its mean size), with the right sign in 40 of the 53 changes of 10 kJ/mol or more.", "On 29, the kelvins at which a measured pressure is reached were off by 8%, 12%, 8% and 12%, in that order of methods, and the pressures by a mean 1.0, 1.6, 1.0 and 1.7 powers of ten. For the 16 metal-organics, hypothetical packings included, log10 of the calculated pressure over the measured one averaged +1.2, +1.9, +0.1 and +2.4, and 9 M(acac)3's entropies of sublimation were 12 to 20% too high, which r²SCAN+rVV10's high enthalpies offset.", "Hypothetical packings were off by 24% in 25 enthalpies and 15% in 6 temperatures, in rev-vdW-DF2. The worst temperature, ZrBr4's, was off by -44%.", "A second DFT program, our DFT code, repeated 44 early crystals' static energies on the same structures. It differed by a mean 1.5% in r²SCAN+rVV10, but was always lower in rev-vdW-DF2: by 4 to 7% for compounds with carbon, and by up to 18% for halides.", "In small crystals, 680 eV (six tested) or finer grids (five) moved the static energies by 0.6% at most. Another 3 Å on the least vacuum and the mesh's least repeat (eleven) moved them by up to 0.3%, or 2% in SbI3. A larger cell for the vibrations moved six crystals' entropies by up to 1.6%, and their lowest optical modes by up to 7%, but in 39 whose first cell had forces of over 0.04 eV/Å it moved the entropy by up to 6%, and in 17 of those a low mode by 10 to 58%. ", "For a random 30 early molecules of over 35 atoms, a longer search of the gas's shapes, from another seed, gained at most 0.6 kJ/mol (0.3% of the static energy). "], "spin": {"net_unpaired_electrons": "0", "about": "No other spin of the crystal's own molecule was calculated. The 4f shell of Dy is held in the core, and isn't counted."}, "sublimation": [{"change": "Dy(C11H24N3)(C5H5)2, crystal → Dy(C11H24N3)(C5H5)2, gas", "static_energy_kJ_per_mol": {"rev-vdW-DF2": 139.0, "r²SCAN-D4": 121.0, "r²SCAN+rVV10": 143.2, "PBE0-D4": 116.2, "range": "27.0 kJ/mol, 21% of their mean size"}, "enthalpy_at_298_K_kJ_per_mol_guessed_as_2RT_less": {"rev-vdW-DF2": 134.1, "r²SCAN-D4": 116.1, "r²SCAN+rVV10": 138.2, "PBE0-D4": 111.3, "range": "26.9 kJ/mol, 22% of their mean size"}}], "parts_of_the_first_static_energy_kJ_per_mol": {"parting_the_rigid_molecules_in_rev-vdW-DF2": 143.3, "their_relaxing_in_the_gas_in_rev-vdW-DF2": -4.3, "the_D4_term_of_r²SCAN-D4": 79.5, "the_D4_term_of_PBE0-D4": 126.2}, "in_rev-vdW-DF2": {"mean_bonds_Å": {"measured": {"Dy–N": 2.299, "Dy–C": 2.655}, "relaxed_crystal": {"Dy–N": 2.301, "Dy–C": 2.671}, "gas": {"Dy–N": 2.318, "Dy–C": 2.667}}, "crystal": {"density_g_per_cm3": 1.547, "short_contacts_between_molecules_Å": {"C···H": 2.67, "H···H": 2.15, "C···C": 3.49}, "space_group": "Pbca", "hall_symbol": "-P 2ac 2ab", "cell_Å_and_degrees": [10.908, 14.894, 25.959, 90.0, 90.0, 90.0], "fractional_sites": "Dy 0.6124 0.8607 0.6429; N 0.3047 0.9793 0.5799; N 0.4618 0.8651 0.5808; N 0.4708 0.9747 0.6405; C 0.1665 0.8529 0.6044; C 0.0878 0.9949 0.5626; C 0.4442 0.8847 0.4857; C 0.5145 0.7400 0.5260; C 0.3031 0.0286 0.6999; C 0.4302 0.1393 0.6487; C 0.5254 0.0496 0.7185; C 0.1935 0.9280 0.5658; C 0.4310 0.8220 0.5321; C 0.4294 0.0466 0.6751; C 0.4097 0.9400 0.6000; C 0.7587 0.9161 0.5673; C 0.8152 0.8381 0.5883; C 0.7647 0.9850 0.6049; C 0.8571 0.8593 0.6386; C 0.8251 0.9498 0.6491; C 0.6706 0.7268 0.7073; C 0.5855 0.6897 0.6718; C 0.6077 0.7914 0.7377; C 0.4693 0.7302 0.6809; C 0.4829 0.7930 0.7215; H 0.2828 0.0372 0.5986; H 0.2470 0.8093 0.6098; H 0.0893 0.8116 0.5910; H 0.1410 0.8815 0.6421; H 0.0021 0.9610 0.5516; H 0.0718 0.0265 0.6005; H 0.1075 0.0478 0.5341; H 0.3874 0.9453 0.4898; H 0.4169 0.8501 0.4500; H 0.5402 0.9065 0.4811; H 0.6112 0.7614 0.5224; H 0.4903 0.7013 0.4913; H 0.5068 0.6950 0.5595; H 0.2260 0.0335 0.6726; H 0.2862 0.0780 0.7306; H 0.3010 0.9608 0.7169; H 0.4055 0.1919 0.6767; H 0.3659 0.1443 0.6160; H 0.5226 0.1538 0.6337; H 0.5069 0.1045 0.7458; H 0.6175 0.0598 0.7019; H 0.5258 0.9858 0.7402; H 0.2070 0.8984 0.5272; H 0.3351 0.7963 0.5329; H 0.7170 0.9216 0.5293; H 0.8249 0.7734 0.5691; H 0.7275 0.0525 0.6007; H 0.9057 0.8142 0.6646; H 0.8454 0.9866 0.6844; H 0.7673 0.7094 0.7107; H 0.6050 0.6379 0.6433; H 0.6477 0.8317 0.7686; H 0.3847 0.7158 0.6601; H 0.4105 0.8348 0.7376"}, "gas": {"Dy(C11H24N3)(C5H5)2": {"search": "The learned potential OrbMol-v2 relaxed 48 shaken starts, with any groups turned, and no other isomer tried. DFT relaxed the shape that it has in the crystal's start, and the potential's lowest. The second ended lower, by 1.2 kJ/mol. One ring was then turned halfway to its next atom and it was relaxed again, which gained under 0.3 kJ/mol, if anything.", "ligand_atoms_at_bonding_distance": "Dy has 10 C and 2 N", "dipole_D": 4.05, "structure_Å": "Dy -0.486 -0.674 -0.615; N 1.586 1.779 2.004; N 1.459 0.432 0.005; N -0.426 0.743 1.215; C 2.220 3.664 0.496; C 2.893 3.592 2.934; C 3.558 -0.570 0.891; C 3.105 -0.348 -1.584; C -1.374 2.910 2.079; C -1.105 0.896 3.611; C -2.755 0.876 1.753; C 2.623 2.774 1.674; C 2.892 0.276 -0.203; C -1.355 1.368 2.162; C 0.890 1.011 1.080; C -1.211 -2.657 1.023; C 0.207 -2.667 1.036; C -1.646 -3.044 -0.272; C 0.650 -3.069 -0.251; C -0.493 -3.300 -1.061; C -1.862 -0.710 -2.899; C -0.581 -0.196 -3.228; C -2.516 0.239 -2.072; C -0.451 1.082 -2.620; C -1.644 1.351 -1.905; H 1.001 2.081 2.777; H 1.961 3.058 -0.386; H 3.045 4.340 0.224; H 1.342 4.278 0.757; H 1.993 4.156 3.235; H 3.195 2.943 3.770; H 3.697 4.320 2.753; H 3.387 -0.139 1.889; H 4.645 -0.641 0.722; H 3.140 -1.590 0.886; H 2.628 -1.341 -1.637; H 4.178 -0.476 -1.796; H 2.667 0.286 -2.370; H -1.494 3.226 1.031; H -0.462 3.384 2.470; H -2.221 3.308 2.660; H -1.118 -0.205 3.650; H -1.888 1.279 4.285; H -0.135 1.225 4.017; H -3.525 1.253 2.443; H -2.793 -0.225 1.765; H -3.002 1.222 0.737; H 3.555 2.241 1.418; H 3.398 1.262 -0.231; H -1.852 -2.409 1.868; H 0.841 -2.400 1.880; H -2.680 -3.143 -0.599; H 1.686 -3.201 -0.558; H -0.487 -3.630 -2.098; H -2.270 -1.667 -3.219; H 0.163 -0.686 -3.856; H -3.522 0.143 -1.663; H 0.415 1.737 -2.681; H -1.856 2.254 -1.336"}}}, "run_times": ["r²SCAN single point on a molecule, to choose its spin, in VASP (59 atoms): 80 s on 16 vCPUs (Intel Xeon).", "rev-vdW-DF2 relaxation of a crystal and its cell in VASP (472 atoms): 9,099 s on 32 vCPUs (AMD EPYC).", "single points on a crystal, up to r²SCAN+rVV10, in VASP (472 atoms): 2,700 s on 32 vCPUs (AMD EPYC).", "single points on a crystal, up to PBE0, in VASP (472 atoms): 15,581 s on 32 vCPUs (AMD EPYC).", "rev-vdW-DF2 single point on a molecule in its crystal's shape, in VASP (59 atoms): 153 s on 16 vCPUs (AMD EPYC).", "a search of a molecule's shapes, with the learned potential OrbMol-v2 (59 atoms): 390 s on 8 vCPUs (Intel Xeon).", "rev-vdW-DF2 relaxation of a molecule in VASP, 3 runs (59 atoms): 1,146 to 4,399 s each on 16 vCPUs (AMD EPYC).", "single points on a molecule, up to r²SCAN+rVV10, in VASP (59 atoms): 799 s on 16 vCPUs (AMD EPYC).", "single points on a molecule, up to PBE0, in VASP (59 atoms): 1,608 s on 16 vCPUs (AMD EPYC)."]}